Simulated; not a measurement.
{"formula": "Sr2GeSe4", "space_group": "Ama2", "property": "point defect", "of": {"defect": "Li on Sr's site", "site": ["Sr", "4b", 0.25, 0.1921, 0.4456]}, "method": {"name": "DD-RSH-CAM supercell at one k-point, with the atoms held where r²SCAN+rVV10 left them after a search in PBEsol, and corrected for its size", "program": "VASP 6.6.1, with our DFT code for the band gap and the permittivities, and pydefect 0.10.1 for the correction", "known_error": "Four deep acceptors' levels were 0.4 to 1.2 eV deeper than measured."}, "notes": ["Charges from +1 to −1 were calculated, in a supercell of 56 atoms whose images lie 12.7 Å apart. There, at one mean-value k-point, away from Γ, VASP relaxed eleven defect structures with PBEsol, and then, with r²SCAN+rVV10, the best at each charge that the defect held. A relaxation stops, often at its first step in the second functional, once it is predicted to gain under 4 meV more in the first or 8 meV in the second, and that gain is counted. One that runs out of steps may have up to 50 meV left. The size correction (after Kumagai and Oba) uses a static permittivity of 10.8 to 11.2 by axis. Of two sites it is on the one that is lowest at a charge of −1, by 0.09 eV in PBEsol. Its other charges were started only there, and on another site its levels may differ.", "VASP then ran DD-RSH-CAM on four of the defect's structures and on the perfect cell, with the atoms held. Those are the states that were stable in r²SCAN or might become so, and the hybrid hasn't tested any other charge. The valence-band top is the perfect cell's highest level, moved by r²SCAN's step from its k-point to the true top, and the gap of 3.3 eV is DD-RSH-CAM's by our DFT code. DD-RSH-CAM's share of exact exchange falls from 100% at short range to 18% at long range, which is the inverse of the crystal's electronic permittivity, and is half way between at 0.4 Å.", "This Li has no valence electron left to give once the defect's charge is −1, so at +1 the further holes are on the host's atoms. Only the nearest neighbours are listed, so longer bonds may be left out.", "The remaining notes are on the crystal's structure and ground state.", "The gap in r²SCAN+rVV10 is typically 20 to 30% too narrow, by our tests."], "caution": "Some of these results are doubtful; see the notes after them.", "structure": {"cell": {"a": 10.277, "b": 10.537, "c": 7.426}, "sites": [["Sr", "4a", 0, 0, 0], ["Sr", "4b", 0.25, 0.1921, 0.4456], ["Ge", "4b", 0.25, 0.2749, 0.9635], ["Se", "4b", 0.25, 0.0763, 0.8119], ["Se", "4b", 0.25, 0.4312, 0.7342], ["Se", "8c", 0.0605, 0.2828, 0.1435]], "relaxed_in": "r²SCAN+rVV10", "starting_structure": "a measured one from the Crystallography Open Database"}, "values": {"host_band_gap_eV": 3.29, "stable_charges": [1, 0, -1], "further_charges_may_be_stable": true, "transition_levels": [{"charges": "+1/0", "above_valence_band_eV": 0.51, "below_conduction_band_eV": 2.78}, {"charges": "0/-1", "above_valence_band_eV": 0.64, "below_conduction_band_eV": 2.65}]}, "ground_state": {"method": "r²SCAN+rVV10", "program": "our DFT code", "energy_above_hull_meV_per_atom": 0, "magnetic_order": "none"}, "notes_on_the_results": {"notes": ["As the Fermi level rises through the gap, the defect's charge goes from +1 to 0, then −1. (+1/0) lies 0.51 eV above the valence-band top and 2.78 eV below the conduction-band bottom. (0/−1) lies 0.64 eV above the valence-band top and 2.65 eV below the conduction-band bottom.", "Counting from the valence-band top, the study from r²SCAN+rVV10's energies, in HSE06's gap of 2.7 eV, has (0/−1) at 0.63 eV. That puts (0/−1) 2.07 eV below HSE06's conduction-band bottom. That study's energy at a charge of 0 isn't plain r²SCAN's, whose self-interaction tends to spread a carrier. The trapped hole's energy is taken from its orbital, as calculated in the same structure without that carrier.", "At a charge of −1, it has 4 Se at 2.69 to 2.76 Å, where Sr had 7 Se at 2.98 to 3.52 Å (of which 3 Se are now 4.23 to 4.72 Å away), and lies 1.2 Å off the site. At a charge of 0, with one unpaired electron and 63% of the atoms' spin on one Se, it has 4 Se at 2.66 to 2.75 Å, where Sr had 7 Se at 2.98 to 3.52 Å (of which 3 Se are now 3.92 to 4.56 Å away), and lies 1.2 Å off the site. At a charge of +1, it has 5 Se at 2.58 to 2.96 Å and 1 Ge at 3.06 Å, where Sr had 7 Se at 2.98 to 3.52 Å (of which 2 Se are now 4.07 to 4.13 Å away), and lies 0.7 Å off the site, and one Se atom has moved 1.0 Å towards the defect's site, and two Se have formed a bond of 2.52 Å.", "With self-interaction taken out, the study in r²SCAN traps a hole 0.63 eV from the valence-band top, at a charge of 0. Methods can differ by half an eV or more on such a carrier, even on one structure.", "No starting structure put a second hole into the first one's distortion, so a state with two may lie lower than any here, which would deepen its level or add one.", "The charge 0 is stable by only 0.07 eV, which is within this method's error, so it may not be stable at all."]}, "run_times": {"this_property": ["Our DFT code, r²SCAN DFPT permittivity and Born charges with their ground state (14 atoms, 48 k-points, further k-points of its own for the field's response): 40 s on 16 vCPUs (AMD EPYC).", "Our DFT code, RPA@r²SCAN dielectric matrix at one q-point with its ground state (14 atoms, 3 k-points, 1,677 empty bands, 150 eV screening cutoff): 95 s on 16 vCPUs (AMD EPYC).", "Our DFT code, DD-RSH-CAM single point (14 atoms, 32 k-points): 2.6 min on 16 vCPUs (AMD EPYC).", "Our DFT code, DD-RSH-CAM's screened stand-in single point with band energies (14 atoms, 32 k-points, bands at 1 k-point): 2.8 min on 16 vCPUs (AMD EPYC).", "Our DFT code, r²SCAN single point, 2 runs (14 atoms): 21 s (32 k-points) and 46 s (96 k-points) on 4 vCPUs (Intel Xeon Platinum 8488C).", "Our DFT code, r²SCAN single point with band energies (14 atoms, 32 k-points, bands at 54 k-points): 19 s on 16 vCPUs (AMD EPYC).", "Our DFT code, r²SCAN single point with band energies, 2 runs (14 atoms): 19 s (32 k-points, bands at 8 k-points) and 31 s (63 k-points, bands at 4 k-points) on 4 vCPUs (AMD EPYC).", "Our DFT code, HSE06 single point with band energies (14 atoms, 32 k-points, bands at 1 k-point): 2.8 min on 16 vCPUs (AMD EPYC).", "Our DFT code, r²SCAN DFPT Γ-point phonons, permittivity and Born charges with their ground state (14 atoms, 48 k-points, further k-points of its own for the field's response): 1.7 min on 16 vCPUs (AMD EPYC).", "pydefect, finite-size charge corrections, 28 runs: 2 to 4 s each on 4 vCPUs, summing to 75 s.", "Its runs, timed or not, include those on the perfect crystal, and the semilocal search for the defect's structures."]}}